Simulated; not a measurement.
{"formula": "IrGe4", "space_group": "Ccce", "property": "Bader charges", "method": {"name": "r²SCAN, with Bader's analysis of the density", "program": "our DFT code", "known_error": "In our tests on over 100 crystals, our DFT code's and VASP's mean charges of an element differed by 0.01 e in the median, and by about 0.3 e at most, in perchlorates, where our DFT code's match a calculation with all the electrons."}, "notes": ["A Bader charge is not an oxidation state: in a salt it's usually smaller, and in an alloy it also counts how the atoms share the space.", "Our own script averages the atoms' charges, and gives any maximum of the density on a bond between two like atoms of a non-metal or metalloid to those atoms.", "Electrons between the atoms, as in an electride, count as an atom's unless the density has a maximum there.", "The values leave out spin–orbit coupling."], "caution": "The crystal's structure or ground state is in some doubt; see the notes after the results.", "structure": {"origin_choice": 2, "cell": {"a": 6.006, "b": 9.626, "c": 5.993}, "sites": [["Ir", "4a", 0, 0.25, 0.25], ["Ge", "16i", 0.1592, 0.1253, 0.5968]], "relaxed_in": "r²SCAN", "starting_structure": "a guess, made by putting other elements into a known structure and scaling its cell"}, "values": {"mean_charges_e": {"Ir": -1.02, "Ge": 0.25}, "mean_basin_volumes_Å3": {"Ir": 20.0, "Ge": 16.6}}, "ground_state": {"method": "r²SCAN", "program": "our DFT code", "energy_above_hull_meV_per_atom": 139, "magnetic_order": "none"}, "notes_on_the_results": {"notes": ["The remaining notes are on the crystal's structure and ground state.", "Another structure of this formula, one from the Materials Project in space group P3_121, lies 101 meV per atom below the crystal."]}, "run_times": {"this_property": ["Our DFT code, r²SCAN single point with Bader charges (10 atoms, 480 k-points): 43 s on 4 vCPUs (AMD EPYC)."]}}